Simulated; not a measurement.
{"formula": "HfRhAl", "space_group": "Pnma", "property": "electric field gradients and quadrupole couplings", "method": {"name": "r²SCAN", "program": "dft", "known_error": "In our tests on 74 crystals, 83 quadrupole couplings of various elements lay typically 10% from the measured ones, and within 25% four times in five, though small ones can be far off."}, "notes": ["The gradients are for atoms at rest. Vzz is the tensor's principal value of largest size. A coupling is the size of eQVzz/h, for the isotope's tabulated quadrupole moment Q (Stone, IAEA, INDC(NDS)-0833, 2021).", "Spin–orbit coupling is left out, which can move the gradients at and beside Hf. In our tests it moved some heavy elements' by next to nothing, and Bi's in Bi₂Se₃ by over half."], "caution": "Some of these results are doubtful; see the notes after them.", "values": {"sites": {"Hf": {"Vzz_1e21_V_per_m2": 12.1, "asymmetry": 0.33, "isotope": "177Hf", "quadrupole_coupling_size_MHz": 984, "highest_NQR_line_MHz": 209}, "Rh": {"Vzz_1e21_V_per_m2": 13.0, "asymmetry": 0.75}, "Al": {"Vzz_1e21_V_per_m2": -1.47, "asymmetry": 0.84, "Vzz_axis": "at 33° to its shortest bond (to Rh)", "isotope": "27Al", "quadrupole_coupling_size_MHz": 5.22, "highest_NQR_line_MHz": 1.42}}}, "structure": {"cell": {"a": 6.316, "b": 4.285, "c": 7.465}, "sites": [["Hf", "4c", 0.0254, 0.25, 0.1807], ["Rh", "4c", 0.2473, 0.25, 0.8887], ["Al", "4c", 0.1432, 0.25, 0.5621]], "relaxed_in": "r²SCAN", "starting_structure": "a calculated one from the Open Quantum Materials Database"}, "ground_state": {"method": "r²SCAN", "program": "dft", "energy_above_hull_meV_per_atom": 0, "magnetic_order": "none"}, "notes_on_the_results": {"notes": ["By Löwdin's projections, Al's p orbital along the axis of Vzz holds 0.88 electrons, and the two across it 0.78 each on average. These counts move charge from anions to cations, so they compare only between sites with like neighbours, and to about 0.03 electron. In our tests an imbalance of under 0.2 electron followed the gradient poorly.", "At Hf and Rh, a coarser mesh of k-points may change the gradient by up to a quarter, or by 0.04 × 10²¹ V/m² where it is small.", "Where the asymmetry is near 1, Vzz's sign and axis say little."]}, "run_times": {"this_property": ["r²SCAN single point with electric field gradients (12 atoms, 924 k-points): 11 s on 16 vCPUs (AMD EPYC).", "r²SCAN single point with electric field gradients (12 atoms, 432 k-points): 50 s on 4 vCPUs (Intel Xeon).", "r²SCAN single point (12 atoms, 432 k-points): 77 s on 4 vCPUs (Intel Xeon).", "Together these used 11 vCPU-minutes."]}}